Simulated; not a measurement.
{"formula": "Sr3Rh3Sn", "space_group": "Cmcm", "property": "electric field gradients and quadrupole couplings", "method": {"name": "r²SCAN", "program": "dft", "known_error": "In our tests on 74 crystals, 83 quadrupole couplings of various elements lay typically 10% from the measured ones, and within 25% four times in five, though small ones can be far off."}, "notes": ["The gradients are for atoms at rest. Vzz is the tensor's principal value of largest size. A coupling is the size of eQVzz/h, for the isotope's tabulated quadrupole moment Q (Stone, IAEA, INDC(NDS)-0833, 2021). A site's number counts its element's sites in the structure's order.", "Spin–orbit coupling is left out, which can move the gradients at and beside Sn. In our tests it moved some heavy elements' by next to nothing, and Bi's in Bi₂Se₃ by over half."], "caution": "Some of these results are doubtful; see the notes after them.", "structure": {"cell": {"a": 4.41, "b": 11.255, "c": 14.097}, "sites": [["Sr", "4c", 0, -0.0003, 0.25], ["Sr", "8f", 0, 0.2826, 0.1091], ["Rh", "4c", 0, 0.6881, 0.25], ["Rh", "8f", 0, 0.4314, 0.5902], ["Sn", "4a", 0, 0, 0]], "relaxed_in": "r²SCAN", "starting_structure": "a calculated one from the Alexandria database"}, "values": {"sites": {"Sr1": {"Vzz_1e21_V_per_m2": 2.19, "asymmetry": 0.38, "Vzz_axis": "along b", "isotope": "87Sr", "quadrupole_coupling_size_MHz": 16.1, "highest_NQR_line_MHz": 2.66}, "Sr2": {"Vzz_1e21_V_per_m2": -6.83, "asymmetry": 0.59, "Vzz_axis": "at 54° to its shortest bond (to Rh)", "isotope": "87Sr", "quadrupole_coupling_size_MHz": 50.3, "highest_NQR_line_MHz": 8.15}, "Rh1": {"Vzz_1e21_V_per_m2": 3.78, "asymmetry": 0.57}, "Rh2": {"Vzz_1e21_V_per_m2": 7.59, "asymmetry": 0.79}, "Sn": {"Vzz_1e21_V_per_m2": 17.8, "asymmetry": 0.41}}}, "ground_state": {"method": "r²SCAN", "program": "dft", "energy_above_hull_meV_per_atom": 16, "magnetic_order": "none"}, "notes_on_the_results": {"notes": ["At Rh1, Rh2 and Sn, a coarser mesh of k-points may change the gradient by up to a quarter, or by 0.04 × 10²¹ V/m² where it is small."]}, "run_times": {"this_property": ["r²SCAN single point with electric field gradients, 2 runs (14 atoms): 15 s (288 k-points) and 25 s (640 k-points) on 16 vCPUs (AMD EPYC)."]}}